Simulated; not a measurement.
{"formula": "Cs3CaCu2F9", "space_group": "C2", "property": "orbital make-up of the electronic states", "method": {"name": "r²SCAN+U (U = 3 eV on Cu), with Löwdin's projections of the states", "program": "our DFT code", "known_error": "In our tests on eleven compounds of Cr to Ni, VASP's U, which acts on other orbitals than our DFT code's, gave the d states 1 to 9 points more of the valence edge, in one made the lowest empty state another band's, and moved the d states' centre up by up to 0.4 eV and the anion's p down by up to 0.6 in the five where those were compared, while another choice of orbitals often changes a share by 10 to 60% of itself."}, "notes": ["Our DFT code projects the states on free atoms' orbitals, made orthogonal by Löwdin's method, and our own script averages over energy, so counts and shares are approximate.", "A shell's centre is the mean energy of the middle 80% of its filled states, over all its element's atoms, and its marks are the means around their 10% and 90% points. Its count includes its share of the bonds, so a formally empty shell has one too.", "What a shell has below the lowest energy that is counted, as in the 2s bands of N, O and F, is left out, so its count can be short.", "Energies are from the valence-band top, and states are counted down to −12 eV, or −17 for Cs 5p. A shell may have gaps between its marks, so its centre is a mean and needn't be a level. Weight in a distant band can pull a mark far out, and the centre too.", "The U lowers the filled states of the shell that it acts on and raises the empty ones, so these figures depend on its size.", "The shares of the highest filled and the lowest empty state are means over any states that are degenerate with them. Those within 0.3 eV can differ, since a flatter band nearby can outweigh that state.", "The rest of the states lies in shells that aren't named, such as most elements' outer s, or in no orbital, as between the atoms. Most metals' empty p shells aren't projected on, so their neighbours' counts and shares take in part of that weight.", "The empty d shell of Ca is projected on for the shares, and not for the counts.", "The empty d shell of Cs isn't projected on, so the other atoms' shares take in part of that weight.", "The d shell of Ca is wide enough to take in part of the neighbours' states, so its weight in the filled states can be too high.", "These states are calculated without spin–orbit coupling, which would split Cs 5p.", "The remaining notes are on the crystal's structure and ground state.", "In our tests on five chlorides and bromides, the gap in r²SCAN with a U was up to 1.5 eV too narrow. We have tested no fluoride, whose gap may be several eV too narrow.", "r²SCAN+U can choose the wrong magnetic order, or give one to a crystal that really has none.", "With a U, an order of the d orbitals can distort a crystal far more than it really does."], "caution": "The crystal's structure or ground state is in some doubt; see the notes after the results.", "structure": {"cell": {"a": 10.484, "b": 6.272, "c": 7.588, "beta": 93.91}, "sites": [["Cs", "2a", 0, 0, 0], ["Cs", "4c", 0.1714, 0.5117, 0.6792], ["Ca", "2b", 0, 0.0198, 0.5], ["Cu", "4c", 0.1545, 0.5104, 0.1768], ["F", "2a", 0, 0.4867, 0], ["F", "4c", 0.0761, 0.7668, 0.3349], ["F", "4c", 0.0846, 0.2866, 0.3189], ["F", "4c", 0.1853, 0.0056, 0.6717], ["F", "4c", 0.2304, 0.7033, 0.028]], "relaxed_in": "r²SCAN+U (U = 3 eV on Cu)", "starting_structure": "a calculated one from the Alexandria database"}, "values": {"filled_shells": {"Cs 5p": {"electrons_per_atom": 5.9, "centre_eV": -4.95, "lower_mark_eV": -5.5, "upper_mark_eV": -2.9}, "Cu 3d": {"electrons_per_atom": 9.1, "centre_eV": -2.52, "lower_mark_eV": -4.7, "upper_mark_eV": -0.6}, "F 2p": {"electrons_per_atom": 5.8, "centre_eV": -1.92, "lower_mark_eV": -4.0, "upper_mark_eV": -0.8}}, "shares_within_0.3_eV_of_the_valence_band_top_percent": {"Cu 3d": 52, "F 2p": 44, "Ca 3d": 1, "the rest": 3}, "shares_within_0.3_eV_of_the_conduction_band_bottom_percent": {"Cu 3d": 77, "F 2p": 19, "the rest": 4}, "shares_of_the_highest_filled_state_percent": {"Cu 3d": 50, "F 2p": 46, "the rest": 3}, "shares_of_the_lowest_empty_state_percent": {"Cu 3d": 78, "F 2p": 17, "the rest": 5}}, "ground_state": {"method": "r²SCAN+U", "program": "our DFT code", "energy_above_hull_meV_per_atom": 24, "magnetic_order": "antiferromagnetic"}, "notes_on_the_results": {"notes": ["The highest energy at which Cs 5p holds most of the states is −4.60 eV, with no empty range between that and the next filled states.", "The remaining notes are on the crystal's structure and ground state.", "The crystal's relaxation began in space group P-3m1 with 15 atoms in the primitive cell, and didn't keep that symmetry.", "The electrons with a U may settle in several states, and this is the lowest that a search found in this cell."]}, "run_times": {"this_property": ["Our DFT code, r²SCAN+U single point with density of states, 2 runs (30 atoms, 48 k-points, 432-point k-mesh for the density of states, spin-polarised): 4.8 to 7.5 min each on 16 vCPUs (Intel Xeon).", "Of these, the runs added for the analysis of the shells (methods run: r²SCAN+U) used 78 vCPU-minutes.", "Of these, the runs added for the analysis of the band edges (methods run: r²SCAN+U) used 2.0 vCPU-hours.", "A calculation may also rest on runs that weren't added for it."]}}